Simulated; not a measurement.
{"formula": "Y2CF2", "space_group": "P-3m1", "property": "large polarons", "method": {"name": "r²SCAN, by Fröhlich's model and Feynman's solution of it, from the band masses, the Born charges and the vibrations at Γ", "program": "dft", "known_error": "In our tests on six simple semiconductors and halides, the electrons' coupling lay within 20% of the value that follows from measurements in five (listed by Devreese, arXiv:cond-mat/0004497) and was half of it in CuCl (whose measured phonon we took from memory), and holes, edges of d or f bands and compounds of Pb, Bi or Po weren't tested."}, "notes": ["Masses are in electron masses, at the polar phonons' energy from each band edge, and α is the Fröhlich coupling. The model leaves out short-range forces, which can trap a carrier whatever its α.", "The remaining notes are on the crystal's structure and ground state.", "The gap in r²SCAN is typically 20 to 30% too narrow, by our tests."], "caution": "Some of these results are doubtful; see the notes after them.", "structure": {"cell": {"a": 3.664, "c": 6.322}, "sites": [["Y", "2d", "1/3", "2/3", 0.2141], ["C", "1a", 0, 0, 0], ["F", "2d", "1/3", "2/3", 0.6127]], "relaxed_in": "r²SCAN", "starting_structure": "a calculated one from the Open Quantum Materials Database"}, "values": {"electron_frohlich_coupling": 1.54, "electron_polaron_binding_meV": 97, "electron_polaron_mass_m_e": 0.8, "hole_frohlich_coupling": null, "hole_polaron_binding_meV": null, "hole_polaron_mass_m_e": null, "mean_longitudinal_polar_phonon_meV": 62}, "ground_state": {"method": "r²SCAN", "program": "dft", "energy_above_hull_meV_per_atom": 0, "magnetic_order": "none"}, "notes_on_the_results": {"notes": ["ε∞ is 6.11 and ε₀ is 25.2, and 1/ε∞ − 1/ε₀, as a mean over directions, is 0.126. The longitudinal polar modes that screen most lie between 38 and 73 meV.", "Electrons, at M: the conductivity mass is 0.58, and α uses ⟨√m⟩² = 0.65. Summed over the polar modes, α is 1.54, and with a mean phonon of 62 meV the length √(ħ/2mω) is 9.8 Å. The polaron is bound by 96.7 meV, and its mass is 0.80. With the band's anisotropy, the coupling is taken to add to the polaron's mass as α = 1.72 would in a round band. By direction and band, the masses run from about 0.32 to 1.5 or more, so one mass stands for them only roughly.", "Holes, at A: the conductivity mass is 3.9, and α uses ⟨√m⟩² = 3.8, over 2 bands. Summed over the polar modes, α is 3.94, and with a mean phonon of 60 meV the length √(ħ/2mω) is 4.1 Å. The polaron is bound by 252 meV, and its mass is 21. With the band's anisotropy, the coupling is taken to add to the polaron's mass as α = 5.67 would in a round band. The bands' mixing, which is left out, would make the polaron heavier. By direction and band, the masses run from about 0.72 to 220 or more, so one mass stands for them only roughly. The polaron's mass is unsure, since at so strong a coupling it rises steeply with any error in α, and the carrier may trap itself. None of these numbers for the holes counts as a value, since in some directions their band turns back short of the energy at which its mass is fitted, which can make the conductivity mass several times too light.", "With so narrow a calculated gap, ε∞ and a light band's mass can be far off, and the polarons' values with them."]}, "run_times": {"this_property": ["r²SCAN DFPT Γ-point phonons, permittivity and Born charges with their ground state (5 atoms, 243 k-points, further k-points of its own for the field's response): 33 s on 4 vCPUs (AMD EPYC).", "r²SCAN single point with band energies, 2 runs (5 atoms, 196 k-points): 6 s (bands at 98 k-points) and 6 s (bands at 56 k-points) on 4 vCPUs (AMD EPYC).", "Together these used 3.0 vCPU-minutes."]}}